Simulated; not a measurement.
{"formula": "Sr3Al2P4", "space_group": "C2/c", "property": "phonon spectrum", "method": {"name": "harmonic phonons by finite displacements in r²SCAN", "program": "The DFT code for the forces and phonopy 4.13 for the interpolation, with our own scripts for the force constants and sums", "known_error": "In our tests of r²SCAN on insulators without moments, the highest optical frequency at Γ, without any longitudinal shift, was typically 1.3% from the measured one (91 crystals) and the entropy at 298 K 1.2% (62), with nine in ten within about 6 and 4%, but one soft polar mode was 30% too low."}, "notes": ["The force constants are from frozen waves at 6 distinct wavevectors, on a superlattice that is at least 13 Å across.", "The LO–TO splitting is from Born charges and ε∞ found by perturbation theory with r²SCAN.", "The optical frequencies at Γ are without the shift of the longitudinal modes.", "The sums over the modes are given whether or not the crystal survives to each temperature, and leave out anharmonicity and thermal expansion.", "An instability between the calculated wavevectors could be missed, as could a weak one to a uniform strain.", "The Debye temperature is that of a Debye spectrum with the same mean frequency, and can lie far from the usual one, which rests on the sound waves.", "The dispersion's lines are in the reciprocal axes of the conventional cell, and run from Γ up to the wave that doubles the primitive cell. A point with * is interpolated, which is least sure for the lowest branches, and can make a real mode imaginary. At ζ = 0 the longitudinal modes have their shift for that direction.", "Wavevectors q are in the reciprocal axes of the conventional cell.", "The remaining notes are on the crystal's structure and ground state.", "The gap in r²SCAN is typically 20 to 30% too narrow, by our tests."], "caution": "The crystal's structure or ground state is in some doubt; see the notes after the results.", "structure": {"cell": {"a": 13.199, "b": 10.184, "c": 6.682, "beta": 91.21}, "sites": [["Sr", "4e", 0, 0.0983, 0.25], ["Sr", "8f", 0.1226, 0.3692, 0.5427], ["Al", "8f", 0.2051, 0.1231, 0.9197], ["P", "8f", 0.1186, 0.3225, 0.0237], ["P", "8f", 0.1608, 0.0789, 0.5789]], "relaxed_in": "r²SCAN", "starting_structure": "a calculated one from the Materials Project"}, "values": {"has_imaginary_modes": false, "highest_frequency_cm-1": 429, "optical_frequencies_at_gamma_cm-1": [63, 74, 79, 81, 90, 98, 98, 99, 112, 116, 118, 121, 126, 128, 133, 140, 144, 148, 157, 167, 169, 169, 182, 187, 190, 200, 205, 212, 234, 236, 242, 249, 253, 254, 264, 293, 296, 300, 306, 317, 325, 355, 356, 365, 374, 380, 382, 385, 392, 397, 410], "highest_longitudinal_frequency_at_gamma_cm-1": 429, "frequencies_at_zone_boundary_cm-1": {"q = (1, 0, 0)": [53, 61, 68, 71, 76, 78, 85, 86, 94, 101, 105, 111, 111, 113, 119, 123, 129, 131, 139, 146, 159, 162, 165, 169, 173, 178, 186, 192, 198, 206, 217, 236, 236, 237, 254, 257, 258, 260, 289, 297, 298, 306, 317, 328, 360, 366, 366, 372, 381, 384, 386, 389, 416, 421], "q = (1/2, 1/2, 1/2)": [54, 59, 64, 72, 77, 79, 83, 97, 102, 104, 110, 111, 115, 120, 120, 126, 129, 134, 139, 142, 162, 167, 170, 171, 181, 184, 189, 195, 197, 202, 217, 222, 231, 234, 248, 249, 252, 255, 294, 297, 301, 304, 317, 320, 358, 367, 379, 379, 380, 387, 392, 404, 409, 415], "q = (1/2, 1/2, 0)": [54, 56, 61, 66, 67, 78, 87, 97, 100, 102, 106, 109, 111, 115, 120, 125, 127, 130, 136, 144, 155, 156, 167, 171, 173, 183, 187, 187, 200, 202, 222, 225, 238, 240, 250, 258, 260, 262, 293, 294, 304, 308, 317, 320, 357, 361, 373, 374, 380, 381, 390, 399, 408, 428], "q = (0, 0, 1/2)": [57, 57, 61, 61, 71, 71, 85, 85, 95, 95, 114, 114, 118, 118, 124, 124, 127, 127, 143, 143, 164, 164, 172, 172, 176, 176, 195, 195, 206, 206, 215, 215, 234, 234, 242, 242, 260, 260, 298, 298, 306, 306, 319, 319, 360, 360, 371, 371, 388, 388, 394, 394, 416, 416], "q = (1, 0, 1/2)": [57, 57, 73, 73, 85, 85, 95, 95, 99, 99, 102, 102, 111, 111, 123, 123, 136, 136, 142, 142, 162, 162, 170, 170, 180, 180, 200, 200, 211, 211, 212, 212, 229, 229, 246, 246, 257, 257, 295, 295, 304, 304, 318, 318, 360, 360, 383, 383, 389, 389, 395, 395, 407, 407]}, "dispersion_cm-1": {"(ζ, 0, 0)": {"ζ = 0": [0, 0, 0, 63, 74, 79, 81, 89, 98, 98, 99, 112, 118, 118, 121, 126, 128, 133, 140, 144, 148, 157, 167, 169, 182, 187, 190, 196, 200, 208, 212, 234, 236, 242, 253, 254, 260, 264, 293, 296, 300, 307, 317, 325, 355, 356, 365, 380, 380, 382, 392, 397, 410, 418], "ζ = 1/2*": [35, 40, 60, 71, 75, 75, 80, 91, 94, 97, 102, 103, 112, 117, 124, 125, 128, 131, 136, 145, 154, 160, 169, 172, 179, 182, 188, 193, 199, 206, 214, 235, 235, 241, 253, 256, 259, 262, 291, 297, 299, 306, 317, 327, 358, 360, 364, 380, 381, 381, 386, 395, 416, 417], "ζ = 1": [53, 61, 68, 71, 76, 78, 85, 86, 94, 101, 105, 111, 111, 113, 119, 123, 129, 131, 139, 146, 159, 162, 165, 169, 173, 178, 186, 192, 198, 206, 217, 236, 236, 237, 254, 257, 258, 260, 289, 297, 298, 306, 317, 328, 360, 366, 366, 372, 381, 384, 386, 389, 416, 421]}, "(0, ζ, 0)": {"ζ = 0": [0, 0, 0, 63, 74, 79, 81, 89, 98, 98, 99, 112, 116, 118, 121, 126, 128, 133, 140, 146, 148, 157, 167, 169, 178, 187, 189, 190, 200, 205, 212, 234, 238, 242, 249, 254, 257, 264, 293, 296, 307, 314, 317, 325, 355, 361, 365, 374, 380, 385, 391, 397, 410, 429], "ζ = 1/2*": [46, 52, 62, 63, 80, 80, 87, 91, 98, 100, 105, 112, 116, 116, 122, 126, 128, 130, 133, 148, 153, 154, 166, 174, 176, 176, 186, 188, 200, 202, 222, 224, 238, 239, 250, 259, 260, 263, 293, 295, 303, 309, 316, 324, 360, 360, 372, 377, 380, 385, 385, 403, 403, 429], "ζ = 1": [53, 61, 68, 71, 76, 78, 85, 86, 94, 101, 105, 111, 111, 113, 119, 123, 129, 131, 139, 146, 159, 162, 165, 169, 173, 178, 186, 192, 198, 206, 217, 236, 236, 237, 254, 257, 258, 260, 289, 297, 298, 306, 317, 328, 360, 366, 366, 372, 381, 384, 386, 389, 416, 421]}, "(0, 0, ζ)": {"ζ = 0": [0, 0, 0, 63, 74, 81, 89, 89, 98, 98, 99, 112, 117, 118, 121, 126, 128, 133, 144, 148, 157, 162, 167, 169, 170, 182, 187, 190, 200, 208, 212, 234, 236, 242, 253, 254, 254, 264, 296, 297, 300, 307, 317, 325, 356, 357, 365, 375, 380, 382, 392, 397, 410, 422], "ζ = 1/4*": [34, 38, 53, 68, 72, 73, 83, 92, 93, 97, 98, 118, 118, 119, 122, 127, 128, 128, 140, 145, 159, 161, 169, 172, 175, 180, 191, 194, 203, 208, 210, 233, 234, 238, 246, 248, 250, 265, 295, 301, 303, 306, 317, 323, 357, 361, 365, 374, 385, 386, 390, 397, 412, 420], "ζ = 1/2": [57, 57, 61, 61, 71, 71, 85, 85, 95, 95, 114, 114, 118, 118, 124, 124, 127, 127, 143, 143, 164, 164, 172, 172, 176, 176, 195, 195, 206, 206, 215, 215, 234, 234, 242, 242, 260, 260, 298, 298, 306, 306, 319, 319, 360, 360, 371, 371, 388, 388, 394, 394, 416, 416]}}, "density_of_states": {"bin_width_cm-1": 25, "percent_of_modes": [0, 1, 7, 9, 12, 8, 8, 8, 5, 7, 5, 4, 7, 0, 5, 9, 4, 0]}, "mean_frequency_cm-1": 212, "mean_frequency_by_element_cm-1": {"Sr": 110, "Al": 291, "P": 248}, "debye_temperature_of_the_mean_frequency_K": 406, "widest_gap_cm-1": 27, "branch_groups": [{"branches": 38, "range_cm-1": [0, 267], "kinetic_energy_percent": {"Sr": 47, "P": 40, "Al": 13}}, {"branches": 6, "range_cm-1": [289, 328], "kinetic_energy_percent": {"P": 74, "Al": 24}}, {"branches": 10, "range_cm-1": [355, 429], "kinetic_energy_percent": {"Al": 56, "P": 44}}], "zero_point_energy_meV_per_atom": 39.4, "vibrational_free_energy_meV_per_atom": {"50 K": 39, "100 K": 36, "200 K": 20, "298 K": -6, "600 K": -127, "1000 K": -346}, "vibrational_entropy_J_per_K_mol_atoms": {"50 K": 2.8, "100 K": 9.3, "200 K": 21.0, "298 K": 29.6, "600 K": 46.1, "1000 K": 58.6}, "isochoric_heat_capacity_J_per_K_mol_atoms": {"50 K": 5.9, "100 K": 13.2, "200 K": 20.1, "298 K": 22.5, "600 K": 24.3, "1000 K": 24.7}, "isochoric_specific_heat_at_298_K_J_per_g_K": 0.459, "mean_on_site_force_constant_N_per_m": {"Sr": 73, "Al": 151, "P": 127}, "rms_displacement_along_one_axis_at_298_K_Å": {"Sr": 0.105, "Al": 0.086, "P": 0.09}, "rms_displacement_along_one_axis_at_0_K_Å": {"Sr": 0.045, "Al": 0.051, "P": 0.051}, "rms_displacement_by_axis_at_298_K_Å": {"Sr": {"a": 0.098, "b": 0.093, "c": 0.12}, "Al": {"a": 0.087, "b": 0.082, "c": 0.09}, "P": {"a": 0.089, "b": 0.082, "c": 0.099}}}, "ground_state": {"method": "r²SCAN", "program": "dft", "energy_above_hull_meV_per_atom": 0, "magnetic_order": "none"}, "notes_on_the_results": {"notes": ["The zone's boundary is listed only where a wave doubles the cell. The softest mode there has 92% of its kinetic energy on Sr, and moves the atoms mostly along c. Sr moves furthest.", "The remaining notes are on the crystal's structure and ground state.", "Learned potentials relaxed some other structures of this formula and put them higher, and DFT didn't calculate them, so one may still be lower."]}, "run_times": {"this_property": ["r²SCAN single point (18 atoms, 64 k-points): 42 s on 4 vCPUs (AMD EPYC).", "r²SCAN single point, 124 runs: from 13 s (18 atoms, 64 k-points) to 72 s (36 atoms, 32 k-points) on 16 vCPUs, summing to 56 min.", "r²SCAN DFPT permittivity and Born charges with their ground state (18 atoms, 32 k-points, further k-points of its own for the field's response): 74 s on 16 vCPUs (AMD EPYC).", "phonopy, phonon spectrum and thermal properties from given force constants (18 atoms): 4 s on 4 vCPUs (AMD EPYC).", "phonopy, phonon density of states from given force constants (18 atoms): 3 s on 4 vCPUs (AMD EPYC).", "phonopy, phonon dispersion from given force constants (18 atoms): 2 s on 4 vCPUs (AMD EPYC).", "Together these used 15 vCPU-hours."]}}